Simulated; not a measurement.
{"formula": "CaMg(AsO4)F", "space_group": "C2/c", "property": "electronic permittivity and Born charges", "method": {"name": "HSE06 perturbation theory, with the ions held, on the structure from r²SCAN", "program": "dft", "known_error": "In our tests of HSE06 on 19 crystals without moments, the electronic permittivity was typically 2% from the measured one, and at worst 35% too low."}, "notes": ["Those differ slightly, which adds to the error of any difference between the runs, and can by itself fail a check.", "The indices and the reflectance, at normal incidence, hold well below the gap and above the vibrations, and the polarisability is by Clausius and Mossotti's relation. A single permittivity is a mean over directions, and the single index and the reflectance follow from the mean electronic permittivity. The principal indices are listed lowest first, and the birefringence is their spread.", "Tensors have x along a and y in the plane of a and b, and a Born tensor is that of the atom at its site's listed position, with a row for each direction of the field. An element's sites are numbered in the structure's order.", "The structure's stability wasn't tested in HSE06.", "The remaining notes are on the crystal's structure and ground state.", "The gap in r²SCAN is typically 20 to 30% too narrow, by our tests."], "caution": "Some of these results are doubtful; see the notes after them.", "structure": {"cell": {"a": 6.698, "b": 8.944, "c": 7.066, "beta": 113.42}, "sites": [["Ca", "4e", 0, 0.3322, 0.25], ["Mg", "4a", 0, 0, 0], ["As", "4e", 0, 0.6787, 0.25], ["O", "8f", 0.1133, 0.2151, 0.6203], ["O", "8f", 0.179, 0.438, 0.9231], ["F", "4e", 0, 0.0818, 0.25]], "relaxed_in": "r²SCAN", "starting_structure": "a measured one from the Crystallography Open Database"}, "values": {"electronic_permittivity": 2.73, "refractive_index": 1.65, "principal_refractive_indices": [1.636, 1.649, 1.669], "birefringence": 0.033, "reflectance_below_the_gap": 0.06, "electronic_polarisability_Å3_per_formula_unit": 8.47, "electronic_permittivity_tensor": [[2.69, 0, -0.02], [0, 2.78, 0], [-0.02, 0, 2.71]], "born_charges_e": [{"site": "Ca", "mean": 2.44, "tensor": [[2.45, 0, 0.04], [0, 2.57, 0], [-0.14, 0, 2.3]]}, {"site": "Mg", "mean": 2.21, "tensor": [[2.19, 0.27, 0.02], [0.17, 2.37, -0.05], [0.37, -0.15, 2.06]]}, {"site": "As", "mean": 3.21, "tensor": [[3.14, 0, -0.07], [0, 3.29, 0], [-0.04, 0, 3.21]]}, {"site": "O1", "mean": -1.7, "tensor": [[-1.83, 0.4, 0.22], [0.4, -1.67, -0.26], [0.19, -0.23, -1.59]]}, {"site": "O2", "mean": -1.63, "tensor": [[-1.55, -0.25, -0.3], [-0.22, -1.77, -0.16], [-0.32, -0.21, -1.56]]}, {"site": "F", "mean": -1.21, "tensor": [[-1.02, 0, 0.16], [0, -1.35, 0], [0.09, 0, -1.26]]}]}, "measured": ["Measured: refractive index 1.66 (tilasite, single crystal, at 589 nm, single listed index)."], "ground_state": {"method": "r²SCAN", "program": "dft", "energy_above_hull_meV_per_atom": 0, "magnetic_order": "none"}, "notes_on_the_results": {"notes": ["The field's k-mesh was a little too coarse. So HSE06's response is corrected by two thirds of the change that r²SCAN shows from that mesh to a converged one, since HSE06's electronic permittivity changed by about that share in our tests. Uncorrected, the mean electronic permittivity is 2.72."]}, "run_times": {"this_property": ["HSE06 single point (16 atoms, 16 k-points): 8 s on 16 vCPUs (AMD EPYC).", "HSE06 DFPT permittivity and Born charges with their ground state (16 atoms, 16 k-points): 6.0 min on 16 vCPUs (AMD EPYC).", "r²SCAN DFPT permittivity and Born charges with their ground state (16 atoms, 16 k-points): 30 s on 16 vCPUs (AMD EPYC).", "r²SCAN DFPT permittivity and Born charges with their ground state (16 atoms, 48 k-points, 48-point k-mesh for the density and further k-points of its own for the field's response): 12 s on 16 vCPUs (AMD EPYC).", "Together these used 1.8 vCPU-hours."]}}